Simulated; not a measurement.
{"formula": "C12H10Cl2HgN4", "space_group": "P-1", "property": "electric field gradients and quadrupole couplings", "method": {"name": "r²SCAN+rVV10", "program": "dft", "known_error": "These runs use's own PAW data, which differ from the ground state's."}, "notes": ["The gradients are for atoms at rest. Vzz is the tensor's principal value of largest size. A coupling is the size of eQVzz/h, for the isotope's tabulated quadrupole moment Q (Stone, IAEA, INDC(NDS)-0833, 2021). A site's number counts its element's sites in the structure's order.", "Spin–orbit coupling is left out, which can move the gradients at and beside Hg. In our tests it moved some heavy elements' by next to nothing, and Bi's in Bi₂Se₃ by over half.", "We haven't compared a gradient at Hg with measurement, so the known error doesn't cover it.", "Our tests had no ²H, and no ¹⁴N in a molecule. Where water or a CH₃, NH₃ or NH₄ group turns, a measured coupling is an average, and can be far smaller.", "The remaining notes are on the crystal's structure and ground state.", "The gap in r²SCAN+rVV10 is typically 20 to 30% too narrow, by our tests."], "structure": {"cell": {"a": 7.66, "b": 8.823, "c": 10.919, "alpha": 102.89, "beta": 96.69, "gamma": 110.5}, "sites": [["Hg", "2i", 0.0177, 0.4189, 0.2972], ["C", "2i", 0.1779, 0.0816, 0.27], ["C", "2i", 0.2116, 0.1379, 0.151], ["C", "2i", 0.2117, 0.3396, 0.0485], ["C", "2i", 0.2491, 0.9434, 0.5932], ["C", "2i", 0.265, 0.0504, 0.0502], ["C", "2i", 0.2705, 0.2628, 0.9453], ["C", "2i", 0.2686, 0.1116, 0.6048], ["C", "2i", 0.2957, 0.1148, 0.946], ["C", "2i", 0.4022, 0.9031, 0.6304], ["C", "2i", 0.4009, 0.7936, 0.3124], ["C", "2i", 0.4227, 0.9609, 0.3219], ["C", "2i", 0.4429, 0.2458, 0.6516], ["N", "2i", 0.1173, 0.7885, 0.2511], ["N", "2i", 0.1836, 0.2791, 0.1495], ["N", "2i", 0.2105, 0.6945, 0.2686], ["N", "2i", 0.242, 0.949, 0.2816], ["H", "2i", 0.0255, 0.0334, 0.2696], ["H", "2i", 0.11, 0.8417, 0.5527], ["H", "2i", 0.1437, 0.1371, 0.5761], ["H", "2i", 0.1854, 0.4531, 0.0502], ["H", "2i", 0.25, 0.1893, 0.3554], ["H", "2i", 0.2916, 0.318, 0.8665], ["H", "2i", 0.2826, 0.9342, 0.0517], ["H", "2i", 0.3387, 0.0485, 0.8666], ["H", "2i", 0.3863, 0.774, 0.6211], ["H", "2i", 0.4583, 0.3744, 0.6585], ["Cl", "2i", 0.2138, 0.4522, 0.4965], ["Cl", "2i", 0.2612, 0.6507, 0.8575]], "relaxed_in": "r²SCAN+rVV10", "starting_structure": "a measured one from the Crystallography Open Database"}, "values": {"sites": {"Hg": {"Vzz_1e21_V_per_m2": -37.8, "asymmetry": 0.29, "Vzz_axis": "towards a neighbouring Cl", "isotope": "201Hg", "quadrupole_coupling_size_MHz": 354, "highest_NQR_line_MHz": 179}, "C1": {"Vzz_1e21_V_per_m2": 3.51, "asymmetry": 0.33}, "C2": {"Vzz_1e21_V_per_m2": 2.59, "asymmetry": 0.63}, "C3": {"Vzz_1e21_V_per_m2": 3.45, "asymmetry": 0.69}, "C4": {"Vzz_1e21_V_per_m2": 3.13, "asymmetry": 0.06}, "C5": {"Vzz_1e21_V_per_m2": 3.05, "asymmetry": 0.1}, "C6": {"Vzz_1e21_V_per_m2": 3.42, "asymmetry": 0.03}, "C7": {"Vzz_1e21_V_per_m2": 2.96, "asymmetry": 0.09}, "C8": {"Vzz_1e21_V_per_m2": 4.07, "asymmetry": 0.08}, "C9": {"Vzz_1e21_V_per_m2": 2.79, "asymmetry": 0.43}, "C10": {"Vzz_1e21_V_per_m2": -2.33, "asymmetry": 0.52}, "C11": {"Vzz_1e21_V_per_m2": -2.8, "asymmetry": 0.13}, "C12": {"Vzz_1e21_V_per_m2": 3.09, "asymmetry": 0.27}, "N1": {"Vzz_1e21_V_per_m2": -9.66, "asymmetry": 0.48, "isotope": "14N", "quadrupole_coupling_size_MHz": 4.78, "highest_NQR_line_MHz": 4.16}, "N2": {"Vzz_1e21_V_per_m2": -7.3, "asymmetry": 0.2, "isotope": "14N", "quadrupole_coupling_size_MHz": 3.61, "highest_NQR_line_MHz": 2.88}, "N3": {"Vzz_1e21_V_per_m2": -7.13, "asymmetry": 0.52, "isotope": "14N", "quadrupole_coupling_size_MHz": 3.52, "highest_NQR_line_MHz": 3.1}, "N4": {"Vzz_1e21_V_per_m2": -6.39, "asymmetry": 0.47, "isotope": "14N", "quadrupole_coupling_size_MHz": 3.16, "highest_NQR_line_MHz": 2.74}, "H1": {"Vzz_1e21_V_per_m2": 2.55, "asymmetry": 0.08, "isotope": "2H", "quadrupole_coupling_size_MHz": 0.176, "highest_NQR_line_MHz": 0.136}, "H2": {"Vzz_1e21_V_per_m2": 2.67, "asymmetry": 0.07, "isotope": "2H", "quadrupole_coupling_size_MHz": 0.184, "highest_NQR_line_MHz": 0.142}, "H3": {"Vzz_1e21_V_per_m2": 2.77, "asymmetry": 0.06, "isotope": "2H", "quadrupole_coupling_size_MHz": 0.191, "highest_NQR_line_MHz": 0.146}, "H4": {"Vzz_1e21_V_per_m2": 2.64, "asymmetry": 0.07, "isotope": "2H", "quadrupole_coupling_size_MHz": 0.183, "highest_NQR_line_MHz": 0.14}, "H5": {"Vzz_1e21_V_per_m2": 2.46, "asymmetry": 0.08, "isotope": "2H", "quadrupole_coupling_size_MHz": 0.17, "highest_NQR_line_MHz": 0.131}, "H6": {"Vzz_1e21_V_per_m2": 2.76, "asymmetry": 0.06, "isotope": "2H", "quadrupole_coupling_size_MHz": 0.191, "highest_NQR_line_MHz": 0.146}, "H7": {"Vzz_1e21_V_per_m2": 2.72, "asymmetry": 0.07, "isotope": "2H", "quadrupole_coupling_size_MHz": 0.188, "highest_NQR_line_MHz": 0.144}, "H8": {"Vzz_1e21_V_per_m2": 2.72, "asymmetry": 0.03, "isotope": "2H", "quadrupole_coupling_size_MHz": 0.188, "highest_NQR_line_MHz": 0.142}, "H9": {"Vzz_1e21_V_per_m2": 2.68, "asymmetry": 0.08, "isotope": "2H", "quadrupole_coupling_size_MHz": 0.185, "highest_NQR_line_MHz": 0.143}, "H10": {"Vzz_1e21_V_per_m2": 2.73, "asymmetry": 0.06, "isotope": "2H", "quadrupole_coupling_size_MHz": 0.189, "highest_NQR_line_MHz": 0.144}, "Cl1": {"Vzz_1e21_V_per_m2": 18.6, "asymmetry": 0.03, "isotope": "35Cl", "quadrupole_coupling_size_MHz": 36.7, "highest_NQR_line_MHz": 18.4}, "Cl2": {"Vzz_1e21_V_per_m2": 21.4, "asymmetry": 0.02, "isotope": "35Cl", "quadrupole_coupling_size_MHz": 42.3, "highest_NQR_line_MHz": 21.1}}}, "ground_state": {"method": "r²SCAN+rVV10", "program": "dft", "energy_above_hull_meV_per_atom": 284, "magnetic_order": "none"}, "notes_on_the_results": {"notes": ["The remaining notes are on the crystal's structure and ground state.", "Its volume ends 5% smaller than in the measured structure from which it began. The calculation leaves out thermal and zero-point expansion."]}, "run_times": {"this_property": ["r²SCAN+rVV10 single point with electric field gradients (58 atoms, 60 k-points): 69 s on 4 vCPUs (Intel Xeon)."]}}